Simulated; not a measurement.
{"formula": "BaCaV2O7", "space_group": "Pnma", "property": "effective masses", "method": {"name": "r²SCAN without spin–orbit coupling or phonons, as the bare bands' conductivity masses, averaged over each edge's carriers at 300 K", "program": "The DFT code and BoltzTraP2 26.3.1"}, "notes": ["A carrier's mass is the harmonic mean over directions.", "The distance to the next band is the least at one k-point, among the states within 0.1 eV of the edge.", "Values are capped at 50 mₑ. A heavier mass is only rough, and the interpolation's noise can make it far too light.", "Coordinates of k are in the reciprocal axes of the conventional cell.", "The remaining notes are on the crystal's structure and ground state.", "In our tests on thirteen oxides of pentavalent V, the gap in r²SCAN was from 13% narrower than the measured one to 30% wider, and more often wider."], "caution": "Some of these results are doubtful; see the notes after them.", "structure": {"cell": {"a": 15.481, "b": 5.786, "c": 7.418}, "sites": [["Ba", "4c", 0.2131, 0.25, 0.1376], ["Ca", "4c", 0.4463, 0.25, 0.3854], ["V", "4c", 0.1436, 0.25, 0.6615], ["V", "4c", 0.441, 0.25, 0.8051], ["O", "4c", 0.0369, 0.25, 0.559], ["O", "4c", 0.2237, 0.25, 0.5135], ["O", "4c", 0.3522, 0.25, 0.9261], ["O", "8d", 0.0587, 0.5197, 0.1596], ["O", "8d", 0.1545, 0.0164, 0.7969]], "relaxed_in": "r²SCAN", "starting_structure": "a calculated one from the Materials Project"}, "values": {"electron_mass_mₑ": 4.7, "electron_masses_by_direction_mₑ": {"along b": 2.8, "along c": 3.6, "along a": "over 50"}, "electron_density_of_states_mass_mₑ": 6.4, "effective_density_of_conduction_states_at_300_K_per_cm3": 4.1e+20, "conduction_bottom_at": "zone-boundary point k = (0, 0, 0.5)", "distance_to_the_next_conduction_band_eV": 0.0, "hole_mass_mₑ": 4.5, "hole_masses_by_direction_mₑ": {"along b": 2.2, "along c": 9.3, "along a": 9.7}, "hole_density_of_states_mass_mₑ": 5.8, "effective_density_of_valence_states_at_300_K_per_cm3": 3.5e+20, "valence_top_at": "near k = (0, 0, 0.33)", "distance_to_the_next_valence_band_eV": 0.0}, "ground_state": {"method": "r²SCAN", "program": "dft", "energy_above_hull_meV_per_atom": 0, "magnetic_order": "none"}, "notes_on_the_results": {"notes": ["Electrons, whose edge lies at the zone-boundary point k = (0, 0, 0.5): 2.75 mₑ along b, 3.65 along c and 1000 along a, with a harmonic mean of 4.69. Their density-of-states mass, with all bands and valleys, is 6.39 mₑ. Two bands meet at the edge."], "on_the_method": {"known_error": "We have no test on bands as narrow as its electrons' and holes', whose masses depend strongly on the functional, and whose real carriers often hop as small polarons."}}, "run_times": {"this_property": ["r²SCAN single point with band energies, 5 runs (44 atoms, 18 k-points): from 21 s (bands at 24 k-points) to 2.7 min (bands at 320 k-points) on 16 vCPUs (AMD EPYC), summing to 6.8 min.", "r²SCAN single point with band energies (44 atoms, 18 k-points, bands at 2 k-points): 20 s on 4 vCPUs (AMD EPYC).", "BoltzTraP2, band interpolation and Boltzmann transport (44 atoms, 22 bands, 153 irreducible k-points): 5 s on 4 vCPUs (Intel Xeon).", "Together these used 1.9 vCPU-hours."]}}